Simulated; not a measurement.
{"formula": "Ca2MnAs2", "space_group": "Cmc2_1", "property": "lattice thermal conductivity", "of": {"temperature_K": 600}, "method": {"name": "the phonons' Boltzmann equation with three-phonon, four-phonon and isotope scattering but none by spins, and wave-like tunnelling between branches, on forces from r²SCAN", "program": "The DFT code, phono3py 4.13 and FourPhonon 1.3, with our own scripts for the force constants", "known_error": "In our test of r²SCAN near 300 K on 44 crystals that are bonded in three dimensions, it lay typically 13% above single crystals' measured values and 50% above polycrystals', and one in ten was off by a factor of 2. None of those was a metal or a magnet, or held hydrogen."}, "notes": ["The crystal is taken as perfectly ordered, and any mixing of its elements on one kind of site, as in a solid solution, would usually lower the conductivity, and greatly if their masses differ widely.", "The conductivity is a mean over directions, for the perfect lattice as it is at 0 K, whether or not that survives to this temperature.", "The force constants were fitted to the forces in 70 randomly displaced supercells, with Born charges found by perturbation theory with PBEsol+U, on the crystal as relaxed in that, with a U of 3.9 eV on Mn.", "The strongest bonds set the cubic forces' share, which says little of a loosely held atom.", "The carriers' medians are weighted by the heat that each mode carries, and that of the free path needn't be the product of the other two. These medians follow whichever modes still carry the heat, so more scattering can raise them.", "Branches are counted from the lowest at each wavevector.", "The phonons' mesh has 810 wavevectors, and a listed mode's share of the heat is that of all its equivalent wavevectors together. The modes nearest Γ also stand for the longer waves that the mesh misses, so their shares, and those of the lowest frequencies, depend on the mesh.", "Tunnelling between branches is in the conductivity, and is left out of the shares of the heat and of the medians.", "An element's sites are numbered in the order in which the structure lists them.", "The heat capacity and the diffusivity too are the vibrations' alone.", "Wavevectors q are in the reciprocal axes of the conventional cell. After ≡ comes the shortest equivalent one.", "The remaining notes are on the crystal's structure and ground state.", "r²SCAN can choose the wrong magnetic order, or give one to a crystal that really has none."], "caution": "The crystal's structure or ground state is in some doubt; see the notes after the results.", "values": {"conductivity_W_per_m_K": 1.5, "conductivity_by_axis_W_per_m_K": {"a": 1.9, "b": 1.2, "c": 1.5}, "isotopically_pure_conductivity_W_per_m_K": 1.5, "conductivity_in_100_nm_grains_W_per_m_K": 1.3, "conductivity_by_axis_within_one_100_nm_grain_W_per_m_K": {"a": 1.6, "b": 0.97, "c": 1.3}, "frequency_below_which_heat_is_carried_in_100_nm_grains_cm-1": {"50%": 60, "90%": 142}, "percent_of_heat_by_the_lowest_three_branches_in_100_nm_grains": 68, "lattice_thermal_diffusivity_mm2_per_s": 0.92, "isochoric_heat_capacity_MJ_per_m3_K": 1.67, "heat_carriers": {"median_free_path_nm": 12, "median_speed_km_per_s": 2.4, "median_lifetime_ps": 4.1, "percent_of_heat_capacity_that_carries_half_the_heat": 1.2}, "frequency_below_which_heat_is_carried_cm-1": {"50%": 51, "90%": 127}, "percent_of_heat_by_frequency_cm-1": {"0 to 20": 9, "20 to 40": 31, "40 to 60": 18, "60 to 80": 14, "80 to 100": 10, "100 to 120": 7, "120 to 140": 3, "140 to 160": 2, "160 to 180": 1, "over 180": 4}, "percent_of_heat_by_branch": {"1": 25, "2": 23, "3": 26, "4": 4, "5": 4, "6": 4, "7 to 30": 15}, "modes_that_carry_the_most_heat": [{"branch": 3, "at": "q = (1/15, 0, 0)", "equivalent_wavevectors": 2, "frequency_cm-1": 27, "speed_km_per_s": 5.0, "lifetime_ps": 20, "percent_of_heat": 2.5}, {"branch": 3, "at": "q = (0, 1/3, 1/9)", "equivalent_wavevectors": 4, "frequency_cm-1": 40, "speed_km_per_s": 4.4, "lifetime_ps": 12, "percent_of_heat": 2.5}, {"branch": 3, "at": "q = (0, 0, 1/9)", "equivalent_wavevectors": 2, "frequency_cm-1": 21, "speed_km_per_s": 4.0, "lifetime_ps": 29, "percent_of_heat": 2.2}, {"branch": 3, "at": "q = (1/15, 0, 1/9)", "equivalent_wavevectors": 4, "frequency_cm-1": 37, "speed_km_per_s": 4.9, "lifetime_ps": 10, "percent_of_heat": 2.2}, {"branch": 2, "at": "q = (1/15, 1/3, 1/9)", "equivalent_wavevectors": 8, "frequency_cm-1": 28, "speed_km_per_s": 2.8, "lifetime_ps": 14, "percent_of_heat": 2.0}, {"branch": 1, "at": "q = (1/15, 0, 1/9)", "equivalent_wavevectors": 4, "frequency_cm-1": 18, "speed_km_per_s": 2.4, "lifetime_ps": 38, "percent_of_heat": 2.0}, {"branch": 1, "at": "q = (0, 0, 1/9)", "equivalent_wavevectors": 2, "frequency_cm-1": 14, "speed_km_per_s": 2.6, "lifetime_ps": 58, "percent_of_heat": 1.9}, {"branch": 3, "at": "q = (0, 1/3, 0)", "equivalent_wavevectors": 2, "frequency_cm-1": 32, "speed_km_per_s": 4.5, "lifetime_ps": 13, "percent_of_heat": 1.9}], "heat_capacity_weighted_anharmonic_linewidth_percent_of_frequency": 2.9, "cubic_forces_at_classical_thermal_displacements_percent_of_harmonic": 26, "four_phonon_percent_of_heat_carrying_phonons_scattering": 10, "tunnelling_percent_of_conductivity": 13}, "structure": {"cell": {"a": 4.225, "b": 15.911, "c": 7.267}, "sites": [["Ca", "4a", 0, 0.0343, 0], ["Ca", "4a", 0, 0.2038, 0.3388], ["Mn", "4a", 0, 0.4058, 0.1506], ["As", "4a", 0, 0.1717, 0.7393], ["As", "4a", 0, 0.4387, 0.7953]], "relaxed_in": "r²SCAN", "starting_structure": "a calculated one from the Alexandria database"}, "ground_state": {"method": "r²SCAN", "program": "dft", "energy_above_hull_meV_per_atom": 0, "magnetic_order": "antiferromagnetic"}, "notes_on_the_results": {"notes": ["The forces are those of the antiferromagnetic state that was calculated, at 0 K. Its spins then have less symmetry than the crystal, so the fit averages the force constants over their domains, and misses the harmonic forces by 0.3%. Heat that the spins carry is left out, and so is their scattering of phonons. That scattering would lower the lattice's part, above all where the spins are disordered. In our test at 300 K, MnF₂, MnO and MnTe, and NiO and Fe₂O₃ with a U, came out at 0.7 to 1.4 times their measured conductivities, but Cr₂O₃ at 3.4 times.", "The conductivity would be 10% higher without four-phonon scattering, and unchanged in the relaxation-time approximation.", "Our own correction for the longest sound waves, which phono3py's mesh samples poorly, gives 10% of the conductivity.", "The grains' walls are taken to scatter every phonon. The conductivity in grains includes 0.20 W/(m K) of tunnelling, which was calculated again with the walls' scattering added to the modes' widths. The values by axis within one grain include tunnelling.", "Tunnelling isn't calculated again for the mean values without four-phonon scattering and with one isotope of each element, but is held at 0.20 W/(m K).", "By the fitted force constants, the lowest optical mode at Γ is 90 cm⁻¹, moving the atoms mostly along b, with 67% of its kinetic energy on As (37% on As1 and 30% on As2), 17% on Ca (13% on Ca2) and 16% on Mn; and the lowest mode of the waves that double the cell, at q = (1, 0, 1/2) ≡ (0, 1, 1/2), is 46 cm⁻¹, with 51% of its kinetic energy on As (38% on As1 and 13% on As2), 34% on Ca (23% on Ca2 and 10% on Ca1) and 15% on Mn. A mode can be low because its atoms are heavy, so these shares needn't show which atom is held most loosely.", "A separate calculation of its harmonic spectrum, by frozen waves, found no imaginary mode at its own wavevectors.", "The remaining notes are on the crystal's structure and ground state.", "Without a U, the gap in r²SCAN of a compound with moments on an open d shell can be several times too narrow."]}, "run_times": {"this_property": ["Drawing of randomly displaced supercells: 1 s on 4 vCPUs (Intel Xeon).", "r²SCAN single point, 74 runs (spin-polarised): from 21 s (60 atoms, 4 k-points) to 1.9 min (60 atoms, 18 k-points) on 16 vCPUs (AMD EPYC), summing to 67 min.", "PBEsol+U single point (20 atoms, 24 k-points, spin-polarised): 35 s on 4 vCPUs (AMD EPYC).", "PBEsol+U single point (20 atoms, 90 k-points, spin-polarised): 24 s on 16 vCPUs (AMD EPYC).", "PBEsol+U relaxation (20 atoms, 24 k-points, spin-polarised, 5 steps): 17 s on 16 vCPUs (AMD EPYC).", "PBEsol+U single point with band energies, 3 runs (20 atoms, 90 k-points, spin-polarised): from 34 s (bands at 20 k-points) to 70 s (bands at 76 k-points) on 16 vCPUs (AMD EPYC), summing to 2.3 min.", "PBEsol+U DFPT permittivity and Born charges with their ground state (20 atoms, 54 k-points, further k-points of its own for the field's response, spin-polarised): 2.0 min on 16 vCPUs (AMD EPYC).", "phono3py and FourPhonon, phonon Boltzmann transport with three-phonon scattering and randomly sampled four-phonon processes, after a fit of force constants to given forces (10 atoms, 810 three-phonon q-points): 2.9 min on 16 vCPUs (AMD EPYC).", "Together these used 20 vCPU-hours."]}}